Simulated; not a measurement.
{"formula": "Si2Se", "space_group": "Cmcm", "property": "optical response and colour of a metal", "method": {"name": "r²SCAN+rVV10", "program": "dft", "known_error": "In our tests on 21 metals, its reflectance near 633 nm missed the measured one by 4 percentage points in the median, but by 19 to 28 in copper, TiN and AuAl₂, and in an earlier test by 38 in VN."}, "notes": ["The spectrum is that of independent particles, without local fields or spin–orbit coupling. The free electrons' damping isn't calculated, but taken as 0.1 eV. The transitions between bands are smeared by 0.1 eV, and their lifetimes, which would smooth peaks and dips, are left out.", "A reflectance is a flat surface's at normal incidence, and the colour is that of its mirror reflection in daylight. They and ε are means over polarisations. The film is free-standing and has that mean ε, and the sunlight is AM1.5G. The sphere is far smaller than the wavelength, and a value for a range is a mean over photon energy.", "Local fields would change ε most for light polarised perpendicular to its layers."], "caution": "Some of these results are doubtful; see the notes after them.", "values": {"unscreened_plasma_energy_of_free_electrons_eV": null, "polarisation_of_plasmon_and_onset": "none, as they are those of the mean ε", "lowest_plasmon_eV": null, "interband_onset_eV": 1.55, "reflectance_percent": {"450 nm": 32, "550 nm": 31, "633 nm": 30, "650 nm": 30}, "permittivity_at_633_nm": {"ε1": 11, "ε2": 1.7}, "interband_ε2": {"0.5 eV": 0.01, "0.75 eV": 0.07, "1 eV": 0.17, "1.25 eV": 0.35, "1.5 eV": 0.9, "2 eV": 1.8, "3 eV": 4.0, "5 eV": 19}, "colour_CIELAB": {"L*": 63, "a*": 0, "b*": -1, "C*": 1}, "sunlight_absorbed_by_an_opaque_piece_percent": 70, "daylight_through_a_10_nm_film_percent": 62, "width_of_hyperbolic_range_eV": 0.0, "absorption_of_a_small_sphere_in_water_um2_per_um3": {"400 to 700 nm": 3.2, "700 to 1350 nm": 0.46}, "mean_interband_ε2_from_800_to_2500_nm": 0.28}, "structure": {"cell": {"a": 3.909, "b": 19.45, "c": 3.606}, "sites": [["Si", "4c", 0, 0.0371, 0.25], ["Si", "4c", 0, 0.6048, 0.25], ["Se", "4c", 0, 0.3201, 0.25]], "relaxed_in": "r²SCAN+rVV10", "starting_structure": "a calculated one from the Alexandria database"}, "ground_state": {"method": "r²SCAN+rVV10", "program": "dft", "energy_above_hull_meV_per_atom": 53, "magnetic_order": "none"}, "notes_on_the_results": {"notes": ["In this method it is a semimetal, whose few free carriers depend on how the Fermi level is smeared. Their plasma energy comes out under 0.1 eV, which is too rough to count as a value, and the plasmon gets none either.", "Up to 8 eV, the mean ε₂ of the transitions between bands has a local peak of 20 at 4.6 eV. It first reaches 1 at 1.55 eV.", "Between 0.5 and 5 eV, a small sphere of it in water absorbs with its most prominent peak at 3.38 eV, where its cross-section for each volume is 8.2 μm² per μm³ and ε is 8.2 + 5.9i for the polarisation that absorbs most. By 5 eV that cross-section has risen further, to 32. The sphere's plasmon needs ε₁ near −3.5 and a small ε₂.", "From 4.73 eV to 5.42 eV, ε₁ is negative for one polarisation and positive for another, and that is the widest of several such stretches. But to count as hyperbolic it has to be larger in size than ε₂ in both, and no such range is 0.05 eV wide. Within that stretch it comes nearest at 4.99 eV, where ε is −1.7 + 11i along a, 2.8 + 17i along b and −1.1 + 29i along c.", "The remaining notes are on the crystal's structure and ground state.", "The ground state's bands, in r²SCAN+rVV10, touch or overlap only slightly, and that functional can close a real gap."]}, "run_times": {"this_property": ["r²SCAN+rVV10 single point with independent-particle optics (6 atoms, 480 k-points, 39 empty bands): 2.6 min on 4 vCPUs (AMD EPYC)."]}}